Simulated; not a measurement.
{"formula": "Hf3IrZn2", "space_group": "P-3m1", "property": "electric field gradients and quadrupole couplings", "method": {"name": "r²SCAN", "program": "dft", "known_error": "These runs use's own PAW data, which differ from the ground state's."}, "notes": ["The gradients are for atoms at rest. Vzz is the tensor's principal value of largest size. A coupling is the size of eQVzz/h, for the isotope's tabulated quadrupole moment Q (Stone, IAEA, INDC(NDS)-0833, 2021). A site's number counts its element's sites in the structure's order.", "Spin–orbit coupling is left out, which can move the gradients at and beside Hf and Ir. In our tests it moved some heavy elements' by next to nothing, and Bi's in Bi₂Se₃ by over half."], "caution": "Some of these results are doubtful; see the notes after them.", "values": {"sites": {"Hf1": {"Vzz_1e21_V_per_m2": -21.2, "asymmetry": 0.0, "isotope": "177Hf", "quadrupole_coupling_size_MHz": 1731, "highest_NQR_line_MHz": 371}, "Hf2": {"Vzz_1e21_V_per_m2": 12.6, "asymmetry": 0.0, "isotope": "177Hf", "quadrupole_coupling_size_MHz": 1030, "highest_NQR_line_MHz": 221}, "Ir": {"Vzz_1e21_V_per_m2": 5.16, "asymmetry": 0.0, "Vzz_axis": "along c (towards a neighbouring Hf)", "isotope": "191Ir", "quadrupole_coupling_size_MHz": 102, "highest_NQR_line_MHz": 50.9}, "Zn": {"Vzz_1e21_V_per_m2": 0.54, "asymmetry": 0.0, "isotope": "67Zn", "quadrupole_coupling_size_MHz": 1.58, "highest_NQR_line_MHz": 0.474}}}, "structure": {"cell": {"a": 4.635, "c": 5.666}, "sites": [["Hf", "1a", 0, 0, 0], ["Hf", "2d", "1/3", "2/3", 0.333], ["Ir", "1b", 0, 0, 0.5], ["Zn", "2d", "1/3", "2/3", 0.8357]], "relaxed_in": "r²SCAN", "starting_structure": "a calculated one from the Alexandria database"}, "ground_state": {"method": "r²SCAN", "program": "dft", "energy_above_hull_meV_per_atom": 86, "magnetic_order": "none"}, "notes_on_the_results": {"notes": ["By Löwdin's projections in the DFT code, Ir's d orbitals hold 7.93 electrons, and dxy + dx²−y² − (dxz + dyz)/2 − dz² is +0.01, with z along the axis of Vzz. These counts move charge from anions to cations, so they compare only between sites with like neighbours, and to about 0.03 electron. A positive imbalance makes Vzz more positive, but uneven p orbitals, which aren't counted, often outweigh it.", "The gradient at Ir is less sure than the known error says.", "At Hf1, Hf2 and Zn, a coarser mesh of k-points may change the gradient by up to a quarter, or by 0.04 × 10²¹ V/m² where it is small."]}, "run_times": {"this_property": ["r²SCAN single point with electric field gradients (6 atoms, 3,888 k-points): 66 s on 4 vCPUs (Intel Xeon).", "r²SCAN single point with electric field gradients on a coarser k-mesh as a check (6 atoms, 2,112 k-points): 27 s on 4 vCPUs (Intel Xeon).", "r²SCAN single point (6 atoms, 972 k-points): 29 s on 4 vCPUs (AMD EPYC).", "Together these used 8.1 vCPU-minutes."]}}